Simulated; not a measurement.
{"formula": "Ni2SeS", "space_group": "Cmm2", "property": "lattice thermal conductivity", "of": {"temperature_K": 600}, "method": {"name": "the phonons' Boltzmann equation with three-phonon, four-phonon and isotope scattering but none by electrons, and wave-like tunnelling between branches, on forces from r²SCAN", "program": "The DFT code, phono3py 4.13 and FourPhonon 1.3, with our own scripts for the force constants", "known_error": "In our tests near 300 K, some in PBEsol, crystals that were too anharmonic for this method or had imaginary modes came out at 0.3 to 4 times the measured value."}, "notes": ["Se and S are ordered here on sites with like surroundings, over which a real sample may mix them at random. The conductivity is the ordered model's. Scattering by disorder is left out, so the disordered alloy's may be several times lower, above all where it mixes unlike masses.", "In r²SCAN the crystal has no gap, or one of under 0.1 eV. Heat that electrons carry, which is most of a good metal's, is left out, and so is their scattering of phonons. In our test, InAs, InSb and black phosphorus, whose calculated gaps are under 0.1 eV, came within 13% of their measured conductivities. Cu, TiC and θ-TaN came within 15% of the lattice's part in published calculations that have that scattering, but W was 4 times as high. Al was about 2 to 3.5 times as high as published even without it. TiN, HfN, TaC and NbC, which were checked for their high values, were 4 to 9 times as high as published lattice parts.", "An element's sites are numbered in the order in which the structure lists them.", "The supercells' electrons are smeared by 0.2 eV, which weakens any anomaly that comes from the Fermi surface.", "Wavevectors q are in the reciprocal axes of the conventional cell."], "caution": "Some of these results are doubtful; see the notes after them.", "structure": {"cell": {"a": 7.246, "b": 7.423, "c": 5.175}, "sites": [["Ni", "2a", 0, 0, 0], ["Ni", "2a", 0, 0, 0.4963], ["Ni", "4c", 0.25, 0.25, 0.0201], ["Se", "4d", 0.2665, 0, 0.748], ["S", "4e", 0, 0.2383, 0.2512]], "relaxed_in": "r²SCAN", "starting_structure": "a calculated one from the Open Quantum Materials Database"}, "values": {"conductivity_W_per_m_K": null}, "ground_state": {"method": "r²SCAN", "program": "dft", "energy_above_hull_meV_per_atom": 91, "magnetic_order": "none"}, "notes_on_the_results": {"notes": ["The conductivity isn't settled, since in displacements as large as thermal motion's at 600 K the cubic forces are 36.2% of the harmonic ones, and we trust force constants of the lattice at rest only up to 30%. Its phonons' widths are on average 7.6% of their frequencies. The fitted force constants give no imaginary phonon.", "The solution itself came to 1.28 W/(m K), as a mean over directions. That and the figures below may be far off, and count as no values. In our tests, crystals that were too anharmonic mostly came out at 0.4 to 0.9 times their measured conductivities, but CuI at 4 times. The force constants were fitted to the forces in 178 randomly displaced supercells, without the long-range forces of Born charges, which need a gap.", "By direction, the solution came to 1.27 W/(m K) along a, 1.31 along b and 1.25 along c.", "The heat capacity is 2.33 MJ/(m³ K). In displacements as large as classical thermal motion's, the cubic forces are 36% of the harmonic ones. The strongest bonds set that figure, which says little of a loosely held atom. Over all the modes, most of which carry little heat, the phonons' widths are on average 7.6% of their frequencies. Four-phonon collisions make 14% of the scattering of those that carry the heat.", "Half of the heat is carried by phonons below 37 cm⁻¹, and nine tenths below 69, in a spectrum that reaches 340 and whose widest gap runs from 274 to 311. Half is carried by free paths of over 16 nm, in modes that hold 0.92% of the heat capacity. Half is carried by phonons that are faster than 1.9 km/s, and half by those that live longer than 7.1 ps. These medians follow whichever modes still carry the heat, so more scattering can raise them.", "By frequency, 14% of the heat is carried below 20 cm⁻¹, and from there, in steps of 10 cm⁻¹, the shares are 20, 20, 18, 10, 8, 3 and 2%, with 5% above 90. By branch, counted from the lowest at each wavevector, the first 6 carry 31, 31, 31, 2, 1 and 1%, and the other 18 together 4%.", "These are the 8 modes with the largest shares of the heat on this mesh of 1,386 wavevectors, each with its number of equivalent wavevectors, its frequency, speed and lifetime, and their joint share: branch 3 at q = (0, 1/7, 0), ×2, 23 cm⁻¹, 3.5 km/s, 25 ps, 2.5%; branch 3 at q = (1/9, 0, 0), ×2, 20 cm⁻¹, 3.9 km/s, 27 ps, 2.4%; branch 3 at q = (1/9, 0, 1/11), ×4, 29 cm⁻¹, 3.6 km/s, 14 ps, 2.1%; branch 3 at q = (0, 1/7, 1/11), ×4, 32 cm⁻¹, 3.5 km/s, 12 ps, 1.9%; branch 3 at q = (1/9, 1/7, 0), ×4, 31 cm⁻¹, 3.6 km/s, 11 ps, 1.8%; branch 3 at q = (1/9, 1/7, 1/11), ×8, 37 cm⁻¹, 3.4 km/s, 6.9 ps, 1.7%; branch 1 at q = (1/9, 1/7, 0), ×4, 15 cm⁻¹, 1.9 km/s, 36 ps, 1.6%; branch 1 at q = (0, 1/7, 0), ×2, 12 cm⁻¹, 1.9 km/s, 52 ps, 1.6%. The modes nearest Γ also stand for the longer waves that the mesh misses, so their shares, and those of the lowest frequencies, depend on the mesh.", "It would be 15% higher without four-phonon scattering, the same with one isotope of each element, and 1% higher by relaxation times. Tunnelling between modes gives 13% of it, or 0.16 W/(m K), which is left out of the shares of the heat above. Our own correction for the longest sound waves, which phono3py's mesh samples poorly, gives 10% of the conductivity. In grains of 100 nm, whose walls scatter every phonon, it is 1.05 W/(m K), or 82% as much. That includes 0.16 W/(m K) of tunnelling, which was calculated again with the walls' scattering added to the modes' widths. Of the heat in those grains, tunnelling aside, half is carried below 42 cm⁻¹ and nine tenths below 73, and the lowest three branches carry 90%. With tunnelling, the conductivity within such a grain is 1.05 W/(m K) along a, 1.08 along b and 1.03 along c. Tunnelling isn't calculated again for the mean values without four-phonon scattering and with one isotope of each element, but is held at 0.16 W/(m K).", "By the fitted force constants, the lowest optical mode at Γ is 92 cm⁻¹, with 50% of its kinetic energy on Ni (28% on Ni3 and 21% on Ni2) and 46% on Se; and the lowest mode of the waves that double the cell, at q = (1/2, 1/2, 1/2), is 44 cm⁻¹, with 51% of its kinetic energy on Ni (27% on Ni3 and 24% on Ni2), 37% on Se and 11% on S. A mode can be low because its atoms are heavy, so these shares needn't show which atom is held most loosely.", "At 600 K its phonons are strongly damped. Heat then also shifts their frequencies, which is left out, and can change the value by a third or more.", "A separate calculation of its harmonic spectrum, by frozen waves, found no imaginary mode at its own wavevectors."]}, "run_times": {"this_property": ["Drawing of randomly displaced supercells: 1 s on 4 vCPUs (Intel Xeon).", "r²SCAN single point, 182 runs: from 13 s (24 atoms, 48 k-points) to 43 s (40 atoms, 36 k-points) on 16 vCPUs (AMD EPYC), summing to 76 min.", "phono3py and FourPhonon, phonon Boltzmann transport with three-phonon scattering and randomly sampled four-phonon processes, after a fit of force constants to given forces (8 atoms, 1,386 three-phonon q-points): 6.3 min on 16 vCPUs (AMD EPYC).", "Together these used 22 vCPU-hours."]}}